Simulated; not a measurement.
{"formula": "C22H28MgN2O10", "space_group": "P-1", "property": "refractive index and optical absorption", "method": {"name": "r²SCAN+rVV10 by independent particles, moved to HSE06's gap, without excitons, local fields, phonons or spin–orbit coupling", "program": "dft", "known_error": "In our tests on three crystals of molecules or rare-gas atoms the refractive index was 6 to 9% too high, partly because their relaxed cells are denser than the measured ones."}, "notes": ["Local fields, which are strong in a molecule or a molecular ion, would lower the index most along its bonds, and can halve the birefringence, though they hardly changed a carbonate's.", "The onsets rest on HSE06's gap, which is too narrow in such crystals, and leave out excitons, which lower a real edge and so take back much of that error, or reverse it. In our two tests, that gap lay 0.3 and 0.4 eV above the measured edge of absorption.", "Coordinates of k are in the reciprocal axes of the conventional cell.", "The remaining notes are on the crystal's structure and ground state.", "In a crystal of molecules, the gap in r²SCAN+rVV10 was typically 35 to 45% narrower than by G₀W₀ in our tests."], "values": {"refractive_index_at_long_wavelengths": 1.74, "electronic_permittivity": 3.04, "refractive_index_at_589_nm": 1.81, "refractive_index_at_589_nm_by_polarisation": {"at 53° from c": 1.48, "at 23° from b": 1.83, "at 39° from c": 2.06}, "birefringence_at_long_wavelengths": 0.482, "birefringence_at_589_nm": 0.577, "abbe_number": 14, "onset_of_direct_absorption_at_1_per_μm_eV": 3.66, "onset_above_band_gap_eV": 0.07, "onset_of_direct_absorption_at_10_per_μm_eV": 3.66, "direct_absorption_at_589_nm_per_μm": 0, "efficiency_of_an_ideal_solar_cell_0.5_μm_thick_by_direct_absorption_percent": 0.6}, "structure": {"cell": {"a": 6.915, "b": 8.9, "c": 10.64, "alpha": 75.62, "beta": 73.63, "gamma": 69.21}, "sites": [["N", "2i", 0.1022, 0.2271, 0.9286], ["H", "2i", -0.021, 0.0788, 0.6165], ["H", "2i", 0.1305, 0.2611, 0.4309], ["H", "2i", 0.1237, 0.731, 0.6967], ["H", "2i", 0.1701, 0.7302, 0.2148], ["H", "2i", 0.1911, 0.9435, 0.7609], ["H", "2i", 0.198, 0.9834, 0.5388], ["H", "2i", 0.2774, 0.4898, 0.3852], ["H", "2i", 0.3352, 0.5841, 0.8673], ["H", "2i", 0.3676, 0.8963, 0.8421], ["H", "2i", 0.3413, 0.9549, 0.3171], ["H", "2i", 0.39, 0.2487, 0.5905], ["H", "2i", 0.4412, 0.3329, 0.0362], ["H", "2i", 0.4128, 0.6563, 0.5013], ["H", "2i", 0.485, 0.6749, 0.3253], ["Mg", "1a", 0, 0, 0], ["C", "2i", 0.0431, 0.361, 0.8362], ["C", "2i", 0.0615, 0.6299, 0.7137], ["C", "2i", 0.0812, 0.3651, 0.3557], ["C", "2i", 0.1057, 0.6299, 0.2354], ["C", "2i", 0.1271, 0.4936, 0.8107], ["C", "2i", 0.165, 0.4957, 0.3294], ["C", "2i", 0.2401, 0.2217, 0.9957], ["C", "2i", 0.2735, 0.4827, 0.8843], ["C", "2i", 0.2909, 0.0731, 0.1007], ["C", "2i", 0.3308, 0.3465, 0.9765], ["C", "2i", 0.4608, 0.7341, 0.4094], ["O", "2i", 0.1303, 0.0407, 0.6154], ["O", "2i", 0.2167, 0.9606, 0.1072], ["O", "2i", 0.226, 0.89, 0.8489], ["O", "2i", 0.2961, 0.8857, 0.4021], ["O", "2i", 0.4004, 0.0708, 0.1779]], "relaxed_in": "r²SCAN+rVV10", "starting_structure": "a measured one from the Crystallography Open Database"}, "ground_state": {"method": "r²SCAN+rVV10", "program": "dft", "energy_above_hull_meV_per_atom": 141, "magnetic_order": "none"}, "notes_on_the_results": {"notes": ["Every transition is moved up by 0.69 eV, which makes the least direct gap 3.66 eV, as in HSE06. The band gap in HSE06 is 3.59 eV, and without phonons nothing is absorbed between the two.", "The transition across r²SCAN+rVV10's least direct gap, at a point near k = (0, 0.07, 0.29), is weak: its Kane energy 2|p|²/m is 0.43 eV, as a mean over polarisations. The first transition at that point whose mean Kane energy is 1 eV or more lies 0.77 eV higher. But absorption is strong just above that gap, so the transition across the least direct gap doesn't describe the edge.", "Some polarisation reaches 1 per μm at 3.66 eV, and at 4.33 eV all of them do, a spread of 0.67 eV. The first polarisation lies at 30° from a and the last at 50° from c, 76° apart.", "Up to 11 eV, the mean ε₂, smoothed by 0.1 eV, has 6 peaks, of which the lowest in energy and the most prominent are 1.2 at 3.8 eV, 4.5 at 4.5 eV, 3.9 at 4.9 eV and 1.5 at 8.1 eV.", "The remaining notes are on the crystal's structure and ground state.", "Its volume ends 7% smaller than in the measured structure from which it began. The calculation leaves out thermal and zero-point expansion."]}, "run_times": {"this_property": ["HSE06 single point with band energies (63 atoms, 18 k-points, bands at 9 k-points): 45 s on 32 vCPUs (Intel Xeon).", "r²SCAN+rVV10 single point with independent-particle optics (63 atoms, 32 k-points, 243 bands, k·p interpolation between the k-points): 48 s on 16 vCPUs (Intel Xeon).", "r²SCAN+rVV10 single point with independent-particle optics (63 atoms, 32 k-points, 1 k-point for the optics, 87 empty bands): 53 s on 16 vCPUs (Intel Xeon).", "Together these used 51 vCPU-minutes."]}}